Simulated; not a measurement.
{"formula": "CsRb2UBr6", "space_group": "P2_1/c", "property": "magnetic ordering temperature, exchange couplings and magnons", "method": {"name": "r²SCAN+U (U = 1 eV on uranium) fit to collinear orders' energies, with a classical Monte Carlo", "program": "The DFT code and UppASD 6.0.2", "known_error": "Our tests had too few crystals with such spins to give its error."}, "notes": ["These values belong to the calculated collinear order, which may well not be the real one, and another order would have others.", "The couplings are from the energies of collinear orders, with the relaxed crystal held. 13 runs were made, in cells of up to 40 atoms. The k-meshes have 8 to 12 points.", "The remaining notes are on the crystal's structure and ground state.", "The ground state's moments on uranium are the spins alone, without the orbital moments that spin–orbit coupling brings. The real moments on uranium, and their order, may be quite different, or they may vanish.", "In our tests on UO₂, CeO₂ and CeF₃, the gap in r²SCAN+U was about 1 to 3 eV too narrow (against the measured gaps in Chen and Kaltsoyannis, J. Phys. Chem. C 126, 11426, 2022; Lukens et al., Chemical Science, 2023; and Itoh et al., Journal of Luminescence, 2009).", "With spin–orbit coupling a gap in r²SCAN+U is usually too narrow, so it needn't be nearer the real one than the gap without.", "r²SCAN+U can choose the wrong magnetic order, or give one to a crystal that really has none."], "caution": "Some of these results are doubtful; see the notes after them.", "values": {"curie_temperature_K": null}, "structure": {"cell": {"a": 8.211, "b": 9.014, "c": 13.761, "beta": 122.38}, "sites": [["Cs", "2a", 0, 0, 0], ["Rb", "4e", 0.2029, 0.0753, 0.733], ["U", "2d", 0.5, 0, 0.5], ["Br", "4e", 0.1596, 0.1659, 0.4518], ["Br", "4e", 0.2516, 0.7356, 0.4033], ["Br", "4e", 0.4239, 0.0852, 0.2741]], "relaxed_in": "r²SCAN+U (U = 1 eV on uranium)", "starting_structure": "a calculated one from the Alexandria database"}, "ground_state": {"method": "r²SCAN+U", "program": "dft", "energy_above_hull_meV_per_atom": 26, "magnetic_order": "ferromagnetic", "kind_of_order_is_decided_in_this_method": false}, "notes_on_the_results": {"notes": ["The fit is too poor for any of the figures below to be given as a value. Such a misfit comes from couplings of more than two spins, from orbitals that are filled differently in different orders, or from longer couplings than could be fitted.", "They are fitted to E = −Σ J e·e over pairs of unit vectors, so a positive J favours parallel spins. There are 4 couplings, out to 9.0 Å, which take in those of longer bonds. Of the couplings, 2 are too small to tell from none, and taken as none. The fit misses the energies by 0.00 meV per spin, where those energies span 0.02 meV per spin. The spins are U 3.0 μB, by the orders' net moments. Spin–orbit coupling is left out, and the functional describes the f moments of U badly, so what follows may be far from the truth.", "No coupling reaches 0.01 meV, so its spins are as good as free, and there are no values.", "The remaining notes are on the crystal's structure and ground state.", "The magnetic order is undecided, since the lowest states are too close to rank with confidence. The spins lie 8.2 Å or more apart and hardly couple, so they would be paramagnetic at all but the lowest temperatures."]}, "run_times": {"this_property": ["r²SCAN+U single point, 12 runs (spin-polarised): from 51 s to 1.7 min (both of those: 40 atoms, 8 k-points) on 16 vCPUs (Intel Xeon), summing to 15 min.", "r²SCAN+U single point (20 atoms, 12 k-points, spin-polarised): 1.7 min on 4 vCPUs (Intel Xeon).", "Together these used 4.2 vCPU-hours."]}}